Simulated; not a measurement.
{"formula": "Sr3AlAs3", "space_group": "Cmce", "property": "point defect", "of": {"defect": "Se on As's site", "site": ["As", "16g", 0.1586, 0.2042, 0.6201]}, "method": {"name": "HSE06 supercell at one k-point, with the atoms held where r²SCAN+rVV10 left them after a search in PBEsol, and corrected for its size", "program": "VASP 6.6.1, with our DFT code for the band gap and the permittivities, and pydefect 0.10.1 for the correction"}, "notes": ["Only the nearest neighbours are listed, so longer bonds may be left out.", "A shallow level's depth isn't the hybrid's own, since the model takes its mass and permittivity from the study in r²SCAN.", "The remaining notes are on the crystal's structure and ground state.", "The gap in r²SCAN+rVV10 is typically 20 to 30% too narrow, by our tests."], "caution": "Some of these results are doubtful; see the notes after them.", "structure": {"cell": {"a": 19.129, "b": 6.564, "c": 12.688}, "sites": [["Sr", "8f", 0, 0.174, 0.1512], ["Sr", "16g", 0.1769, 0.1877, 0.8687], ["Al", "8d", 0.4153, 0, 0], ["As", "8f", 0, 0.2096, 0.3976], ["As", "16g", 0.1586, 0.2042, 0.6201]], "relaxed_in": "r²SCAN+rVV10", "starting_structure": "a measured one from the Crystallography Open Database"}, "values": {"host_band_gap_eV": 1.58, "stable_charges": [1, 0], "transition_levels": [{"charges": "+1/0", "above_valence_band_eV": 1.55, "below_conduction_band_eV": 0.03, "kind": "shallow donor"}]}, "ground_state": {"method": "r²SCAN+rVV10", "program": "our DFT code", "energy_above_hull_meV_per_atom": 0, "magnetic_order": "none"}, "notes_on_the_results": {"notes": ["Charges from +1 to −1 were calculated, in a supercell of 56 atoms whose images lie 10.1 Å apart. There, at one mean-value k-point, away from Γ, VASP relaxed ten defect structures with PBEsol, and then, with r²SCAN+rVV10, the best at each charge that the defect held. A relaxation stops, often at its first step in the second functional, once it is predicted to gain under 4 meV more in the first or 8 meV in the second, and that gain is counted. One that runs out of steps may have up to 50 meV left. The size correction (after Kumagai and Oba) uses a static permittivity of 14.7 to 16.5 by axis. Of two sites it is on the one that is lowest at a charge of +1, by 0.40 eV in PBEsol. Its other charges were started only there, and on another site its levels may differ.", "VASP then ran HSE06 on two of the defect's structures and on the perfect cell, with the atoms held. Those are the states that were stable in r²SCAN or might become so, and the hybrid hasn't tested any other charge. The valence-band top is the perfect cell's highest level, moved by r²SCAN's step from its k-point to the true top, and the gap of 1.6 eV is HSE06's by our DFT code.", "As the Fermi level rises through the gap, the defect's charge goes from +1 to 0. (+1/0) is shallow: no deeper state of its electron was found, and a hydrogen-like model with a calculated band mass of 0.55 free-electron masses binds it by roughly 0.031 eV. No negative state was found to be stable in the gap.", "Counting from the valence-band top, the study from r²SCAN+rVV10's energies, in the same gap, has (+1/0) shallow, about 0.031 eV from the conduction-band bottom by a hydrogen-like model.", "At a charge of +1, it has 1 Al at 2.55 Å and 6 Sr at 3.20 to 3.49 Å, where As had 1 Al at 2.47 Å and 6 Sr at 3.15 to 3.41 Å.", "At a charge of −1 the extra electrons spread widely from each of the search's usual starting structures that settled in PBEsol, whose conduction band lies too low. So three distorted starting structures were relaxed again at a k-point where that band lies 0.28 eV higher. None gave a settled structure with those electrons localised in the gap. A DX centre isn't ruled out.", "The remaining notes are on the crystal's structure and ground state.", "Learned potentials relaxed some other structures of this formula and put them higher, and DFT didn't calculate them, so one may still be lower."], "on_the_method": {"known_error": "Twenty donors' levels were 0.13 eV from measured ones on average, but the eight deeper than 0.1 eV were 0.3 off and the worst 1.2."}}, "run_times": {"this_property": ["Our DFT code, r²SCAN single point (28 atoms, 12 k-points): 18 s on 4 vCPUs (AMD EPYC).", "Our DFT code, r²SCAN single point (28 atoms, 48 k-points): 16 s on 16 vCPUs (AMD EPYC).", "Our DFT code, r²SCAN single point with band energies (28 atoms, 12 k-points, bands at 31 k-points): 17 s on 16 vCPUs (AMD EPYC).", "Our DFT code, r²SCAN single point with band energies (28 atoms, 12 k-points, bands at 4 k-points): 22 s on 4 vCPUs (AMD EPYC).", "Our DFT code, HSE06 single point (28 atoms, 12 k-points): 2.5 min on 32 vCPUs (AMD EPYC).", "Our DFT code, r²SCAN single point with band energies (28 atoms, 45 k-points, bands at 4 k-points): 46 s on 4 vCPUs (Intel Xeon 6975P-C).", "Our DFT code, r²SCAN DFPT Γ-point phonons, permittivity and Born charges with their ground state (28 atoms, 45 k-points, further k-points of its own for the field's response): 18 min on 16 vCPUs (AMD EPYC).", "pydefect, finite-size charge corrections, 10 runs: 2 to 3 s each on 4 vCPUs, summing to 22 s.", "Its runs, timed or not, include those on the perfect crystal, and the semilocal search for the defect's structures."]}}